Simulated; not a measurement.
{"property": "hyperfine couplings of a paramagnetic defect, as ESR and ENDOR would see them", "host": "hafnon, HfSiO₄", "formula": "HfSiO4", "defect": "a vacancy of O", "symbol": "v_O", "charge": -3, "spin_S": "1/2", "method": "Every coupling is calculated by DFT, and not measured, in the plane-wave PAW program VASP 6.6.1 (a patched build), with the tensors as in Szász, Hornos, Marsman and Gali (Phys. Rev. B 88, 075202). Each is under its method's name: the screened hybrid HSE06; DD-PBE0, an unscreened hybrid with a share of 1/ε∞ = 0.269 of exact exchange (with ε∞ from r²SCAN in our DFT code); the meta-GGA r²SCAN; or the GGA PBEsol. With less exact exchange a trapped carrier tends to spread further. The cell has 180 sites, on r²SCAN's lattice from our DFT code, with the Γ point alone, a cutoff of 400 eV and the PAW files Hf_sv, O and Si_GW. The starting structure and the spin came from an earlier search over sites, shapes and spins, in r²SCAN and HSE06 in our DFT code. HSE06 relaxed it at that spin, aiming at forces under 0.05 eV/Å. Each method was then made self-consistent at that one structure and spin, from HSE06's orbitals. The contact term includes VASP's perturbative term for the core's polarisation at O, which VASP finds with a GGA's potential in every method. It leaves out the frozen core's polarisation at Hf and Si. No quadrupole coupling is given for Hf, as the field gradient there depends too much on the PAW file or on spin–orbit coupling. The calculation is scalar-relativistic, with no spin–orbit coupling, and so has no g shift and no orbital term. It has no vibrations either. Nuclear spins, moments and abundances are from EasySpin's table, after Stone (IAEA INDC(NDS)-0658 and 0650).", "lab_check": "Couplings of a host's own d metal, or of a guest like it, with spin in its d shell are hardly checked, and may be as poor as those of other transition metals. For transition-metal guests' own nuclei, the method missed its check against 28 measured couplings: HSE06's median error in a coupling's size was 39%, with 8 within 30%. DD-PBE0's was 39%, r²SCAN's 51% and PBEsol's 48%. Even the 16 d³ and d⁵ ions of V to Fe, which have little orbital moment, were all too small in size in HSE06, by 30 to 57%. The 5 d⁷ and d⁸ ions of Co, Ni and Cu, whose orbital term is left out, were all too large, by 15 to 216%. For nuclei other than transition-metal guests' own, the method passed its check against 73 measured couplings of 45 centres: HSE06's median error in a coupling's size was 7%, with 65 within 30%. DD-PBE0's was 7%, r²SCAN's 10% and PBEsol's 19%. HSE06's median error in 16 measured quadrupole couplings' sizes was 8%, and 58 of 71 centres had the point group of their source's model. Signs weren't checked, and many of the measured values were read from abstracts or from others' tables. Another 8 measured centres have no finished calculation.", "known_error": "In tests in HSE06 on a few centres, the largest coupling of the atom with the most spin changed by up to 7% in a cell twice as large (5 centres, in SiC, AlN, Si₃N₄ and HfO₂), by up to 3% with a higher cutoff and finer grids (9 centres), and by under 1% when relaxed further (10). In the first two of those tests, weaker couplings changed by up to 11% and 6%. All of those were at the Γ point. For five more centres in smaller cells of InGaZnO₄, In₂O₃ and ZnO, three of them at a mean-value point, the higher cutoff and finer grids changed none by over 4%. In narrower gaps the spin reaches further, and the errors are larger: for Se⁺ in Si, in PBEsol, 512 sites on a mesh changed the nearest Si's coupling by about 20%, and a weaker one by over a factor of two. Each PAW file was tested on a few small radicals or free ions, against all-electron X2C in PySCF in the same functional, with the coupling's operator by our own code. Each isotope below has VASP's error in a for the worst test with s-like spin, and for the worst with pure p or d spin, whose a comes from polarisation alone, where there was such a test. Those errors are percentages of the all-electron HSE06 value, and a positive one lies on the side away from zero. With p or d spin, much of r²SCAN's and PBEsol's difference from HSE06 in a is this error in the core's treatment, so b and the atoms' spins compare the functionals more fairly. The field gradients weren't tested in that way. Quadrupole couplings of B, Zn, Ga, Ge and In may be somewhat off. Searching 61 defects again, with three times the random moves, found a lower state at 7 of their 183 stable charges (4%).", "definitions": "Couplings are for H = S·A·I, with the state's whole spin S, and include the sign of the isotope's magnetic moment. The isotropic part a is the contact term. The axial part b is half of the dipolar principal value of largest size, so an axial tensor has a + 2b along its axis and a − b across it. At g = 2, 28.0 MHz splits a line by 1 mT. Vzz is the electric field gradient's principal value of largest size, and η is |Vxx − Vyy|/|Vzz|. In the methods other than HSE06, b and Vzz are from the principal values whose axes lie nearest to HSE06's. An atom's spin is the net spin, in electrons, of all the space that is nearer to it than to any other atom, so a vacancy's is shared among its neighbours. The parts by angular momentum are those within its PAW sphere, which misses much of a diffuse orbital and can take in some of a neighbour's. Places are in Å from the defect's middle. They and the axes are in the Cartesian frame of the primitive cell below. A small v is a vacancy.", "notes": ["The search left doubts about this state, such as whether the rearranged host holds its carrier as much as the defect does, or whether it's the lowest.", "Spin lies in the d shell of Hf. Except in high-spin d⁵ and octahedral d³, the missing orbital term can change its couplings by up to a factor of three, or even their sign."], "structure_in_HSE06": {"in_words": "A 3-fold site of O is empty. Of the host's other atoms, these have drawn together: Hf–Si from 3.61 to 2.53 Å.", "atoms_as_element_x_y_z_spin": ["Si -0.80 0.00 -0.95 0.23", "Hf 1.44 0.00 0.23 0.36", "Hf -1.16 0.00 1.84 0.08", "O -2.31 0.00 -0.03 0.02", "O 0.86 0.00 2.35 0.02", "O -1.21 1.21 -2.18 0.02", "O -1.22 -1.21 -2.18 0.02", "O -1.26 2.14 1.56 0.04", "O -1.27 -2.14 1.56 0.04"]}, "spin_on_all_atoms_by_element": {"HSE06": {"Hf": 0.48, "O": 0.28, "Si": 0.23}, "DD-PBE0": {"Hf": 0.48, "O": 0.29, "Si": 0.24}, "r²SCAN": {"Hf": 0.48, "O": 0.28, "Si": 0.23}, "PBEsol": {"Hf": 0.48, "O": 0.29, "Si": 0.22}}, "isotopes": {"²⁹Si": {"I": "1/2", "γ/2π_MHz/T": -8.465, "natural_abundance_percent": 4.6832, "tests_on_radicals": {"with s-like spin": {"all_electron_a_in_HSE06_MHz": -416, "VASP's_error_percent": {"HSE06": 1, "r²SCAN": -5, "PBEsol": 2}}, "with pure p spin": {"all_electron_a_in_HSE06_MHz": -145, "VASP's_error_percent": {"HSE06": 3, "r²SCAN": -15, "PBEsol": 8}}, "VASP's_error_in_b_in_HSE06_percent": -1}}, "¹⁷⁷Hf": {"I": "7/2", "γ/2π_MHz/T": 1.728, "Q_barn": 3.37, "natural_abundance_percent": 18.6, "tests_on_radicals": {"with pure d spin": "none", "with s-like spin": {"all_electron_a_in_HSE06_MHz": 511, "VASP's_error_percent": {"HSE06": 10, "r²SCAN": 10, "PBEsol": 12}}, "VASP's_error_in_b_in_HSE06_percent": -7}}, "¹⁷O": {"I": "5/2", "γ/2π_MHz/T": -5.774, "Q_barn": -0.0256, "natural_abundance_percent": 0.038, "tests_on_radicals": {"with s-like spin": {"all_electron_a_in_HSE06_MHz": -275, "VASP's_error_percent": {"HSE06": 3, "r²SCAN": 15, "PBEsol": 6}}, "with pure p spin": {"all_electron_a_in_HSE06_MHz": -58.8, "VASP's_error_percent": {"HSE06": 5, "r²SCAN": 69, "PBEsol": 19}}, "VASP's_error_in_b_in_HSE06_percent": 2}}}, "about_the_shells": "No symmetry was imposed on the runs. The approximate point group has those of the crystal's operations that keep the nearby atoms within 0.07 Å (0.2 Å in a flexible network, if its bonds match), and the main spins and their couplings within 15%, in HSE06 or on a mesh if one was run. Spins and tensors are averaged over it, since the supercell and its k-point often have less symmetry than the defect. Where they split like nuclei by more than that, the group found is too low. A shell is the nuclei of one element that lie about as far from the defect's middle and whose principal values match within about 5% of the largest, by symmetry or by chance. Its values are their mean, and its place, neighbours and axis are those of one of them. Only the defect's own atoms, those with the most spin and the most strongly coupled are given, and none that lies nearly as close to the defect's image in the next cell. The values are for one frozen structure, whose spin can be gathered on fewer atoms than ESR finds. A real centre that hops or tunnels between like distortions shows their average, and one on another of the host's sites may differ.", "approximate_point_group": "Cs", "shells": [{"nucleus": "²⁹Si", "count": 1, "place_Å": "-0.80 0.00 -0.95", "from_the_nearest_atom_with_the_most_spin_Å": 2.53, "neighbours": "3 O at 1.77 to 1.78 Å and 1 Hf at 2.53 Å", "spin_on_each_atom": {"HSE06": 0.225, "DD-PBE0": 0.227, "r²SCAN": 0.225, "PBEsol": 0.209}, "spin_in_its_sphere_in_HSE06": {"s": -0.003, "p": 0.043, "d": 0.018}, "isotropic_a_MHz": {"HSE06": 41.0, "DD-PBE0": 41.5, "r²SCAN": 35.0, "PBEsol": 25.7}, "axial_b_MHz": {"HSE06": -16.8, "DD-PBE0": -16.9, "r²SCAN": -17.6, "PBEsol": -16.0}, "principal_values_in_HSE06_MHz": [59.5, 56.3, 7.33], "axis_of_b_in_HSE06": "0.00 1.00 0.00"}, {"nucleus": "¹⁷⁷Hf", "count": 1, "role": "the one with the most spin in HSE06", "place_Å": "1.44 0.00 0.23", "neighbours": "6 O at 2.20 to 2.74 Å, 1 Si at 2.53 Å and 1 Hf at 3.06 Å", "spin_on_each_atom": {"HSE06": 0.363, "DD-PBE0": 0.365, "r²SCAN": 0.354, "PBEsol": 0.322}, "spin_in_its_sphere_in_HSE06": {"s": 0.001, "p": 0.006, "d": 0.254}, "isotropic_a_MHz": {"HSE06": -38.5, "DD-PBE0": -38.9, "r²SCAN": -35.8, "PBEsol": -23.2}, "axial_b_MHz": {"HSE06": 10.4, "DD-PBE0": 10.5, "r²SCAN": 9.07, "PBEsol": 9.96}, "principal_values_in_HSE06_MHz": [-58.6, -39.1, -17.7]}, {"nucleus": "¹⁷⁷Hf", "count": 1, "place_Å": "-1.16 0.00 1.84", "from_the_nearest_atom_with_the_most_spin_Å": 3.06, "neighbours": "7 O at 2.09 to 2.38 Å and 1 Hf at 3.06 Å", "spin_on_each_atom": {"HSE06": 0.077, "DD-PBE0": 0.075, "r²SCAN": 0.077, "PBEsol": 0.097}, "spin_in_its_sphere_in_HSE06": {"p": 0.001, "d": 0.055}, "isotropic_a_MHz": {"HSE06": -21.4, "DD-PBE0": -21.6, "r²SCAN": -29.0, "PBEsol": -14.6}, "axial_b_MHz": {"HSE06": -2.04, "DD-PBE0": -2.02, "r²SCAN": -1.77, "PBEsol": -2.63}, "principal_values_in_HSE06_MHz": [-25.5, -20.3, -18.4], "axis_of_b_in_HSE06": "0.67 0.00 0.75"}, {"nucleus": "¹⁷O", "count": 2, "place_Å": "-1.22 -1.21 -2.18", "from_the_nearest_atom_with_the_most_spin_Å": 3.79, "neighbours": "1 Si at 1.78 Å and 2 Hf at 2.05 to 2.17 Å", "spin_on_each_atom": {"HSE06": 0.015, "DD-PBE0": 0.016, "r²SCAN": 0.016, "PBEsol": 0.015}, "spin_in_its_sphere_in_HSE06": {"s": 0.002, "p": 0.006}, "isotropic_a_MHz": {"HSE06": -21.8, "DD-PBE0": -21.8, "r²SCAN": -23.3, "PBEsol": -22.0}, "core's_part_of_a_in_HSE06_MHz": 0.64, "axial_b_MHz": {"HSE06": -1.58, "DD-PBE0": -1.62, "r²SCAN": -1.73, "PBEsol": -1.44}, "principal_values_in_HSE06_MHz": [-25.0, -20.4, -20.1], "axis_of_b_in_HSE06": "0.48 0.21 0.85", "quadrupole_coupling_eQVzz/h_MHz": {"HSE06": 2.53, "DD-PBE0": 2.52, "r²SCAN": 2.31, "PBEsol": 2.21}, "η_in_HSE06": 0.79}, {"nucleus": "¹⁷O", "count": 2, "place_Å": "-1.26 2.14 1.56", "from_the_nearest_atom_with_the_most_spin_Å": 3.69, "neighbours": "1 Si at 1.62 Å and 2 Hf at 2.16 to 2.17 Å", "spin_on_each_atom": {"HSE06": 0.041, "DD-PBE0": 0.041, "r²SCAN": 0.041, "PBEsol": 0.041}, "spin_in_its_sphere_in_HSE06": {"s": 0.002, "p": 0.01}, "isotropic_a_MHz": {"HSE06": -18.0, "DD-PBE0": -18.1, "r²SCAN": -20.0, "PBEsol": -17.0}, "core's_part_of_a_in_HSE06_MHz": 1.49, "axial_b_MHz": {"HSE06": -2.54, "DD-PBE0": -2.57, "r²SCAN": -2.75, "PBEsol": -2.49}, "principal_values_in_HSE06_MHz": [-23.1, -15.6, -15.3], "axis_of_b_in_HSE06": "0.70 -0.39 -0.60", "quadrupole_coupling_eQVzz/h_MHz": {"HSE06": -2.74, "DD-PBE0": -2.75, "r²SCAN": -2.58, "PBEsol": -2.47}, "η_in_HSE06": 0.84}, {"nucleus": "¹⁷O", "count": 2, "place_Å": "-0.02 -3.32 -0.67", "from_the_nearest_atom_with_the_most_spin_Å": 3.73, "neighbours": "1 Si at 1.63 Å and 2 Hf at 2.12 to 2.25 Å", "spin_on_each_atom": {"HSE06": 0.021, "DD-PBE0": 0.021, "r²SCAN": 0.02, "PBEsol": 0.019}, "spin_in_its_sphere_in_HSE06": {"s": 0.001, "p": 0.004}, "isotropic_a_MHz": {"HSE06": -6.49, "DD-PBE0": -6.61, "r²SCAN": -6.7, "PBEsol": -5.46}, "core's_part_of_a_in_HSE06_MHz": 0.65, "axial_b_MHz": {"HSE06": -1.12, "DD-PBE0": -1.15, "r²SCAN": -1.31, "PBEsol": -0.95}, "principal_values_in_HSE06_MHz": [-8.73, -5.42, -5.3], "axis_of_b_in_HSE06": "0.01 1.00 0.06", "quadrupole_coupling_eQVzz/h_MHz": {"HSE06": -3.03, "DD-PBE0": -3.04, "r²SCAN": -2.86, "PBEsol": -2.75}, "η_in_HSE06": 0.85}, {"nucleus": "¹⁷⁷Hf", "count": 1, "place_Å": "-4.35 0.00 0.39", "from_the_nearest_atom_with_the_most_spin_Å": 5.79, "neighbours": "8 O at 2.09 to 2.38 Å", "spin_on_each_atom": {"HSE06": 0.011, "DD-PBE0": 0.01, "r²SCAN": 0.015, "PBEsol": 0.021}, "spin_in_its_sphere_in_HSE06": {"d": 0.011}, "isotropic_a_MHz": {"HSE06": -5.49, "DD-PBE0": -5.28, "r²SCAN": -7.47, "PBEsol": -5.97}, "axial_b_MHz": {"HSE06": -0.33, "DD-PBE0": -0.3, "r²SCAN": -0.41, "PBEsol": -0.7}, "principal_values_in_HSE06_MHz": [-6.15, -5.34, -4.98], "axis_of_b_in_HSE06": "0.28 0.00 0.96"}, {"nucleus": "¹⁷O", "count": 1, "place_Å": "-2.31 0.00 -0.03", "from_the_nearest_atom_with_the_most_spin_Å": 3.76, "neighbours": "1 Si at 1.77 Å and 2 Hf at 2.09 to 2.20 Å", "spin_on_each_atom": {"HSE06": 0.016, "DD-PBE0": 0.016, "r²SCAN": 0.015, "PBEsol": 0.017}, "spin_in_its_sphere_in_HSE06": {"p": 0.004}, "isotropic_a_MHz": {"HSE06": 2.19, "DD-PBE0": 2.0, "r²SCAN": 1.23, "PBEsol": 3.01}, "core's_part_of_a_in_HSE06_MHz": 0.81, "axial_b_MHz": {"HSE06": -1.56, "DD-PBE0": -1.62, "r²SCAN": -1.4, "PBEsol": -1.27}, "principal_values_in_HSE06_MHz": [4.11, 3.4, -0.93], "axis_of_b_in_HSE06": "0.00 1.00 0.00", "quadrupole_coupling_eQVzz/h_MHz": {"HSE06": -2.97, "DD-PBE0": -2.97, "r²SCAN": -2.86, "PBEsol": -2.62}, "η_in_HSE06": 0.4}], "agreement_between_methods": {"about": "Each is against HSE06. The overlap is 1 − Σ|s − s′|/Σ(|s| + |s′|) over all atoms, and is 1 where their spins are the same. The counts and the mean are over the shells above that have a principal value of 5 MHz or more in HSE06, and the mean is of the changes' sizes, in the principal value whose axis lies nearest to that of HSE06's largest. DD-PBE0 has nearly HSE06's share of exact exchange in this host, so their agreement is little test.", "DD-PBE0": {"overlap_of_the_atoms'_spins": 0.99, "shells_with_the_same_sign_of_a": "7 of 7", "same_strongest_shell": true, "mean_change_in_the_largest_principal_value_percent": 1}, "r²SCAN": {"overlap_of_the_atoms'_spins": 0.98, "shells_with_the_same_sign_of_a": "7 of 7", "same_strongest_shell": true, "mean_change_in_the_largest_principal_value_percent": 15}, "PBEsol": {"overlap_of_the_atoms'_spins": 0.93, "shells_with_the_same_sign_of_a": "7 of 7", "same_strongest_shell": true, "mean_change_in_the_largest_principal_value_percent": 17}}, "host_crystal": {"space_group": "I4_1/amd", "primitive_cell_Å": ["3.2906 3.2906 2.9854", "-3.2906 -3.2906 2.9854", "3.2906 -3.2906 -2.9854"], "supercell_matrix": [[3, 1, 1], [-1, 0, 2], [-2, -3, -2]], "nearest_image_Å": 13.7}, "run_times": ["a rough start in PBEsol or PBEsol+U, an HSE06 relaxation, and the couplings in HSE06 and then in the three other methods, in VASP (179 atoms): 12,612 s on 16 vCPUs (AMD EPYC)."]}